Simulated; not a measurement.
{"fragment": "Si3H8", "formula": "Si3H8", "covered_by": "Cl*, 10 in the cell, or 8.5 a nm²", "face": "CoSi(100)", "about": "Part of a network of reactions for the thermal atomic layer deposition of CoSi on itself. The slab was cut from the crystal at rev-vdW-DF2's lattice (a = 4.419 Å), and is 7.5 Å thick, with its lowest 50% of atoms held and Co and Si outermost. In rev-vdW-DF2 it had the lowest surface energy, by only 1 to 3%, of 29 endings of 6 low-index faces that aren't polar, each in its smallest cell, at chemical potentials midway between those of the film's equilibria with its two neighbouring solids. In rev-vdW-DF2's tests of this slab with Cl, CO and an adatom, a finer k-mesh than the energies' moved an energy of adsorption by up to 0.008 eV (0.5%), a wider cell (where the site was the same) by 0.005 eV (0.3%), and more held layers by 0.01 eV (0.7%), where the percentages are of those energies' mean size. The clean slab has no moment in rev-vdW-DF2, but r²SCAN+rVV10 has a magnetic state that is 20 meV an atom lower, which isn't used.", "method": "Plane-wave PAW DFT in our DFT code. rev-vdW-DF2 made the structures and vibrations, from starts that learned potentials proposed, and r²SCAN+rVV10, optB88-vdW and RPBE are single points on those structures. optB88-vdW is close kin to rev-vdW-DF2, so their agreement shows little. RPBE has no dispersion, so it binds large fragments too weakly, to the slab and to each other. A star marks what is adsorbed. Energies are electronic, with no zero-point energy unless they say so. PET-MAD ran with D3 dispersion. The slab is Co48Si48, with its lowest 48 atoms held, in a cell of 1.17 nm² by 27.5 Å, with a dipole correction. Its k-mesh is 2×2 shifted for structures and 3×3 for energies, which are extrapolated from a Gaussian smearing of 0.2 eV. Each energy had a search for lower electronic states. rev-vdW-DF2's also tested for a magnet, and the other methods have spin only where it found one. In a bond or a structure the slab's atoms are marked (s) and the layer's (l), and z is from the slab's highest atom under the layer alone. Atoms count as bonded within 1.22 times the sum of their covalent radii plus 0.1 Å, and hollows of different stacking aren't told apart. Wavenumbers are with the slab held still, so by the reduced mass the stretch of a bond to one of its atoms is too low, by up to about half where that atom is much the lighter. The layer is held still too, so the stretch of a heavy atom's bond to one of its light atoms can be several times too low. The layer's copies are spectators, and whatever the equation names is added to them. Every structure has that same count, which stay whole on the slab but are arranged anew, and its energy is taken against the layer alone, as its own search arranged it, which needn't be the lowest way. What is added can squeeze the spectators into the rest of a small cell, which can cost more than on a wide face at this coverage. Only a metal atom that is added, bare or in a complex, may bond to spectators, and not if one of its ligands is their like. Any other bond to one counts as another species, and so as another step. Whether such a layer would form, or last at a process's temperature, isn't tested here.", "the_layer_alone_in_rev-vdW-DF2": {"copies_by_their_bonds": {"Cl to 1 Co and 1 Si": 8, "Cl to 1 Si": 2}, "it_rebuilds_the_face": "It moves atoms of the slab by up to about 1.1 Å."}, "known_errors": ["Against 9 binding energies of H, O and small molecules on Ru, Rh and Ir, derived from measurements, the mean absolute error was 0.33 eV (29% of the mean size) in rev-vdW-DF2, 0.49 (43%) in r²SCAN+rVV10, 0.33 (29%) in optB88-vdW and 0.29 (25%) in RPBE. In rev-vdW-DF2, all of them were too strong. RPBE's error is mostly that of NH₃ and two alkanes, which it binds too weakly or not at all. In rev-vdW-DF2, 7 differences between them of over 0.2 eV (0.61 on average) were 25% off, and 100% had the right sign. So rev-vdW-DF2 missed our pass mark (0.2 eV and 25%, with differences under 50% off and 85% right in sign). Trends between faces are barely tested. No measured case had a halogen, a precursor or a large ligand, or was on Mo or a compound.", "That check is of clean faces. Among spectators only two values were checked, water's binding among O on Ru and CO's barrier to burning among O on Rh (with 0.44 of a layer, against the measured 0.5), and the mean absolute error was 0.18 eV (20% of the mean size) in rev-vdW-DF2, 0.33 (37%) in r²SCAN+rVV10, 0.18 (21%) in optB88-vdW and 0.27 (30%) in RPBE. These are too few for a pass.", "A lower arrangement may exist. A fragment that is no step's reactant has seldom had such a start.", "Of 161 random states and tops on covered faces, a search twice as long from another seed found one lower by over 0.1 eV for 29 (18%), by 1.12 eV at most, and only a higher one for 25. It found one for 1 of the 2 that had none.", "In 14 random cases with no spin in the narrower cells, VASP's r²SCAN+rVV10 gave the saddles' heights over their two ends within 0.008 eV of this program's on average (1.0% of their mean size), and 0.04 eV at worst."], "search": "The learned potential PET-MAD relaxed 112 starts, and then 96 changes to the lowest. The starts brought the free molecule down onto the layer or into a hole in it, or took its poses from the clean face, so a lower form may lie behind a barrier. Some were set aside, as a spectator rose out of contact with the slab (37 starts); one of the slab's atoms left its site (4 starts); it bonded to a spectator (3 starts); it broke up (2 starts). Another learned potential relaxed the lowest again. DFT relaxed 5 of the proposed structures.", "reaction": "Si3H8(g) → Si3H8*", "its_energy_eV": {"covered": {"rev-vdW-DF2": -0.4, "r²SCAN+rVV10": -0.4, "optB88-vdW": -0.56, "RPBE": 0.23, "range": "0.79 eV, 199% of their mean size (0.16 eV without RPBE)", "signs": "differ, but only by RPBE's"}, "clean": {"rev-vdW-DF2": -3.47, "r²SCAN+rVV10": -4.01, "optB88-vdW": -3.15, "RPBE": -2.1}}, "rise_from_the_clean_face_eV": {"rev-vdW-DF2": 3.06, "r²SCAN+rVV10": 3.61, "optB88-vdW": 2.59, "RPBE": 2.33, "range": "1.28 eV, 44% of their mean size (1.02 eV without RPBE)", "signs": "agree"}, "in_rev-vdW-DF2": {"bonded": "it lies clear of the slab", "bonded_on_the_clean_face": "Si to 1 Co; H to 1 Co (×3); Si to 1 Co and 1 Si (×2)", "bonds_to_the_slab_Å": "none, and the nearest contact is 3.86 Å", "own_bonds_Å": {"Si1–H2": 1.5, "Si1–H3": 1.49, "Si1–H4": 1.49, "Si1–Si5": 2.35, "Si5–H6": 1.49, "Si5–H7": 1.5, "Si5–Si8": 2.35, "Si8–H9": 1.49, "Si8–H10": 1.49, "Si8–H11": 1.5}, "bader_charge_e": 0.01, "bader_charges_e": {"Si1": 1.93, "Si5": 1.28, "Si8": 1.94}, "work_function_eV": {"the_layer_alone": 5.66, "with_it": 5.68}, "wavenumbers_cm-1": "27 30 40 50 61 78 100 116 129 313 372 411 421 452 546 570 682 699 840 859 896 914 915 919 924 2123 2134 2138 2150 2151 2153 2156 2166", "to_the_nearest_spectators_Å": ["H6–Cl(l) 2.96", "H6–Cl(l) 3.14", "H2–Cl(l) 3.37"], "structure_Å": "Si1 0.00 0.00 4.60; H2 0.38 1.28 3.91; H3 -0.06 0.25 6.07; H4 -1.36 -0.39 4.13; Si5 1.55 -1.70 4.13; H6 1.86 -1.70 2.66; H7 2.83 -1.41 4.85; Si8 0.75 -3.81 4.76; H9 0.50 -3.84 6.23; H10 -0.53 -4.11 4.05; H11 1.74 -4.88 4.42; Cl(l) 0.96 0.18 0.57; Cl(l) 4.67 -2.36 1.44; Cl(l) 1.48 3.24 1.40"}, "notes": ["Si3H8* is bound differently on the clean face (Si to 1 Co; H to 1 Co (×3); Si to 1 Co and 1 Si (×2)), so the two faces' values are of unlike states."], "doubts": ["Some of these results are doubtful; see the notes after them."], "notes_on_the_results": {"doubts": ["Si3H8*, with the layer, moves an atom of the slab by about 1.15 Å, so it doesn't simply lie on the face as that was cut.", "On PET-MAD 45 of 112 starts of Si3H8* broke up, so it may split where it reaches the slab, as most of those starts put it in a ready hole in the layer. Its state is only the lowest that stayed whole.", "In rev-vdW-DF2 2 of 4 starts of Si3H8* on the clean face didn't stay as they were. The lowest of those became SiH3SiH2SiH2* + H*, 0.19 eV above the given state, which may be short-lived.", "On PET-MAD 58 of 112 starts of Si3H8* on the clean face broke up, so it may split as it lands. Its state is only the lowest that stayed whole."]}, "run_times": ["a search for a fragment's layers with the learned potential PET-MAD (114 atoms): 3,923 s on 16 vCPUs (AMD EPYC).", "anneals by molecular dynamics, and relaxations with a learned potential, and not DFT (106 atoms): 85 s on one shared H100.", "relaxations with a learned potential, and not DFT, 2 runs (106 to 117 atoms): 1 to 2 s each on one shared H100.", "rev-vdW-DF2 relaxation of a slab in our DFT code, 9 runs (106 to 117 atoms): 100 to 990 s each on 16 vCPUs (AMD EPYC, Intel Xeon).", "rev-vdW-DF2 single point on a slab in our DFT code, with a search for lower electronic states, 6 runs (106 to 117 atoms): 41 to 1,283 s each on 16 vCPUs (AMD EPYC, Intel Xeon).", "a search for a fragment's poses with the learned potential PET-MAD (107 atoms): 1,563 s on 16 vCPUs (AMD EPYC).", "a search for a fragment's poses among spectators with the learned potential PET-MAD (117 atoms): 1,541 s on 16 vCPUs (Intel Xeon).", "r²SCAN+rVV10 single point on a slab in our DFT code, with a search for lower electronic states, 3 runs (106 to 117 atoms): 203 to 585 s each on 16 vCPUs (AMD EPYC, Intel Xeon).", "optB88-vdW single point on a slab in our DFT code, with a search for lower electronic states, 2 runs (106 to 117 atoms): 43 to 95 s each on 16 vCPUs (AMD EPYC).", "RPBE single point on a slab in our DFT code, with a search for lower electronic states, 2 runs (106 to 117 atoms): 50 to 65 s each on 16 vCPUs (AMD EPYC).", "rev-vdW-DF2 force constants of an adsorbate by finite differences in our DFT code, 2 runs (117 atoms): 999 to 1,311 s each on 16 vCPUs (Intel Xeon).", "rev-vdW-DF2 relaxation with a molecule's height held in our DFT code, with the learned potential PET-MAD choosing the steps, 2 runs (117 atoms): 76 to 392 s each on 16 vCPUs (AMD EPYC, Intel Xeon).", "optB88-vdW single point on a slab in our DFT code, with a search for lower electronic states (117 atoms): 554 s on 32 vCPUs (AMD EPYC).", "RPBE single point on a slab in our DFT code, with a search for lower electronic states (117 atoms): 908 s on 32 vCPUs (AMD EPYC)."]}